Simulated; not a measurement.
{"material": "amorphous Si₉₀Ba₁₀ oxide", "family": "silicate glasses and oxynitrides", "design": {"base": "Si", "second": "Ba", "second_percent": 10, "third": null, "third_percent": 0, "fourth": null, "fourth_percent": 0, "nitrogen": 0}, "nominal_atomic_percent": {"Ba": 3.45, "O": 65.52, "Si": 31.03}, "method": "One cell of this glass, which learned potentials quenched from the melt and DFT then relaxed. One cell's values scatter about the glass's. Springs kept the hot anions from pairing. So fast a quench leaves more disorder than a real glass has, and the composition may really crystallise or unmix. VASP then calculated the cells in r²SCAN+rVV10 at one k-point, without spin. A cell counts as relaxed if no force is over 0.15 eV/Å. A learned potential proposes how the ions follow a strain or a field, and directions in which it slides are pinned. That can leave one cell's modulus a fifth too high. The moduli are Voigt's averages, an upper bound. Neighbours are counted within 1.32 times the cation's usual distance to its three nearest anions, and their means are over the cations. The mean bond length averages each kind of bond's median. The formation energy is from the elements' crystals and molecules, whose runs had their own cutoff and k-meshes, with no correction. The electrons' responses are plain r²SCAN's. The spectrum is of independent electrons on a finer mesh, with the empty bands raised by HSE06's shift. Tauc's line is fitted where α is 30,000 to 200,000 per cm, and no gap is given where it ends well below the cells' lowest transitions. The index is at 633 nm, from ε∞ in a finite field, with that spectrum's dispersion.", "check_against_measurements": {"summary": "Against measurements on dense films and bulk glasses of oxides and oxynitrides, this method's mean error, and its root-mean-square error in a change, were: density 1% low and 5% (45 cases); Young's modulus 18% low and 21% (29 cases); index 1% high and 3% (34 cases); dielectric constant κ 3% low and 37% (76 cases); Tauc gap 13% low and 23% (31 cases, and 1 with no value). Over amorphous materials of all sorts, they were 1% high and 2% for 50 bond lengths, and 1% high and 13% for 53 coordination numbers. No formation energy or thermal conductivity was compared.", "properties": {"density": {"bar": "met", "least_change_taken_as_resolved": "12%"}, "Young's modulus": {"bar": "missed, with an error in a change of 21% (23% among films), against a bar of 11% and 64% for predicting no change", "least_change_taken_as_resolved": "26%"}, "refractive index": {"bar": "missed, with an error in a change of 4.1% among films, against a bar of 3.5% and 19% for predicting no change", "least_change_taken_as_resolved": "7%"}, "dielectric constant κ": {"bar": "missed, with an error in a change of 37% (45% among films), against a bar of 15% and 90% for predicting no change", "least_change_taken_as_resolved": "57%"}, "Tauc gap": {"bar": "missed, with an error in a change of 23%, against a bar of 9% and 39% for predicting no change", "least_change_taken_as_resolved": "26%"}, "mean bond length": {"bar": "missed, with an error in a change of 2.7% among films, against a bar of 2% and 22% for predicting no change", "least_change_taken_as_resolved": "4%"}, "mean coordination number": {"bar": "missed, with an error in a change of 13% (15% among films), against a bar of 10% and 69% for predicting no change", "least_change_taken_as_resolved": "17%"}}}, "atoms_in_the_cell": {"Ba": 4, "O": 66, "Si": 31}, "density_g_per_cm3": 2.716, "youngs_modulus_gpa": 58.819, "mean_coordination": 4.314, "mean_bond_length_angstrom": 1.828, "formation_energy_ev_per_atom": -2.99, "static_dielectric_constant": 5.19, "refractive_index": 1.522, "tauc_gap_ev": 6.698, "bulk_modulus_gpa": 31.692, "shear_modulus_gpa": 24.7, "electronic_dielectric_constant": 2.286, "hse06_gap_between_levels_at_gamma_ev": 5.326, "failures": [], "structure_from_the_learned_potential": {"cubic_cell_side_angstrom": 11.554, "positions_angstrom": {"Ba": [[6.12, 3.904, 7.657], [6.975, 10.322, 0.759], [3.097, 0.99, 6.43], [7.34, 6.412, 11.476]], "O": [[10.297, 4.619, 5.364], [8.595, 9.616, 6.846], [8.858, 3.606, 7.372], [3.02, 7.987, 1.647], [10.168, 5.782, 0.408], [1.937, 8.475, 10.885], [8.603, 3.756, 0.178], [0.166, 0.533, 2.299], [10.628, 5.454, 7.813], [5.728, 8.11, 1.193], [8.314, 0.398, 8.119], [4.219, 2.678, 8.771], [11.023, 9.529, 5.916], [3.92, 1.19, 11.059], [6.846, 1.626, 3.766], [0.688, 0.537, 11.308], [5.659, 10.079, 10.323], [11.345, 3.444, 0.572], [5.552, 1.985, 6.116], [0.693, 0.705, 6.904], [3.15, 7.321, 6.57], [5.471, 5.261, 4.523], [1.5, 8.092, 8.4], [7.153, 4.037, 2.775], [4.676, 7.623, 3.569], [2.178, 9.776, 6.531], [9.179, 2.887, 3.936], [1.372, 8.087, 4.75], [0.831, 1.766, 4.573], [0.577, 3.38, 6.682], [5.039, 0.92, 1.809], [4.109, 0.05, 8.729], [1.081, 10.465, 9.321], [1.963, 1.414, 9.267], [0.382, 7.644, 1.266], [4.428, 3.383, 0.816], [10.238, 4.013, 9.792], [2.889, 5.86, 4.443], [9.902, 7.009, 2.781], [9.113, 10.416, 10.003], [10.984, 8.569, 10.126], [7.674, 6.437, 3.848], [10.495, 10.317, 0.62], [4.91, 0.123, 4.396], [7.655, 4.182, 5.377], [2.135, 3.377, 2.278], [9.579, 7.306, 5.592], [1.439, 10.057, 1.339], [8.832, 9.013, 4.179], [2.747, 0.641, 3.068], [4.033, 9.069, 8.36], [6.404, 2.126, 11.429], [2.127, 4.901, 0.487], [8.682, 1.331, 10.612], [7.277, 11.533, 5.696], [0.24, 5.264, 2.375], [4.152, 5.377, 2.263], [0.951, 5.921, 6.142], [8.247, 1.742, 1.676], [8.079, 5.391, 9.136], [10.018, 1.981, 5.969], [8.726, 8.442, 0.082], [10.782, 0.821, 9.186], [6.195, 10.351, 7.73], [1.155, 10.687, 4.307], [4.437, 10.054, 2.429]], "Si": [[1.001, 9.542, 5.401], [4.229, 0.024, 2.922], [9.372, 4.671, 8.513], [9.261, 0.368, 9.427], [6.171, 0.985, 5.069], [7.916, 2.571, 3.052], [3.59, 1.427, 9.484], [0.064, 1.897, 6.103], [2.069, 6.795, 5.46], [0.96, 4.165, 1.436], [8.985, 7.358, 4.052], [7.592, 10.869, 7.131], [5.046, 10.257, 8.896], [0.287, 11.148, 0.986], [9.213, 3.409, 5.601], [9.528, 8.963, 5.716], [7.993, 2.248, 0.162], [0.731, 0.451, 9.672], [0.951, 8.897, 9.68], [9.851, 9.35, 10.998], [2.772, 8.588, 7.514], [3.291, 4.28, 1.473], [4.304, 6.061, 3.723], [7.025, 4.973, 4.121], [1.178, 0.566, 3.56], [10.139, 4.239, 11.359], [11.402, 4.842, 6.525], [4.506, 8.429, 2.146], [10.947, 6.47, 1.706], [1.702, 8.516, 0.92], [4.928, 1.894, 0.514]]}}, "structure_relaxed_by_dft": {"cubic_cell_side_angstrom": 11.481, "positions_angstrom": {"Ba": [[6.224, 3.878, 7.71], [6.963, 10.33, 0.793], [3.04, 1.483, 6.336], [7.296, 6.336, 0.025]], "O": [[10.322, 4.541, 5.354], [8.507, 9.461, 6.898], [8.906, 3.553, 7.367], [3.083, 8.032, 1.577], [10.183, 5.772, 0.448], [1.9, 8.31, 10.722], [8.617, 3.74, 0.266], [0.085, 0.519, 2.197], [10.691, 5.36, 7.821], [5.809, 8.105, 1.269], [8.158, 0.406, 8.027], [4.139, 2.731, 8.627], [10.887, 9.473, 5.887], [3.861, 1.281, 10.935], [7.064, 1.283, 3.845], [0.575, 0.63, 11.121], [5.27, 10.126, 10.53], [11.354, 3.443, 0.697], [5.641, 2.064, 6.047], [0.673, 0.533, 6.763], [3.176, 7.326, 6.476], [5.445, 5.272, 4.559], [1.408, 8.035, 8.217], [6.934, 3.784, 2.862], [4.664, 7.68, 3.591], [2.168, 9.754, 6.42], [9.15, 2.941, 3.856], [1.242, 7.974, 4.786], [0.729, 1.697, 4.487], [0.571, 3.182, 6.671], [4.973, 1.085, 1.798], [4.152, 0.12, 8.574], [1.032, 10.371, 9.263], [1.938, 1.392, 9.084], [0.449, 7.663, 1.306], [4.437, 3.508, 0.665], [10.277, 3.93, 9.808], [2.88, 5.871, 4.333], [9.86, 7.071, 2.761], [9.028, 10.369, 9.875], [10.856, 8.458, 9.988], [7.675, 6.254, 3.715], [10.423, 10.224, 0.538], [4.741, 0.313, 4.367], [7.643, 4.143, 5.4], [2.265, 3.457, 2.328], [9.488, 7.193, 5.572], [1.486, 10.076, 1.126], [8.66, 8.914, 4.212], [2.635, 0.633, 2.941], [3.899, 9.033, 8.398], [6.386, 2.173, 11.301], [2.132, 5.008, 0.551], [8.654, 1.371, 10.492], [6.866, 11.162, 5.823], [0.285, 5.301, 2.475], [4.281, 5.441, 2.226], [1.134, 5.689, 6.162], [8.175, 1.651, 1.64], [8.135, 5.317, 9.159], [9.87, 1.874, 5.887], [8.612, 8.396, 0.034], [10.676, 0.828, 8.96], [6.247, 10.026, 8.089], [1.045, 10.521, 4.145], [4.485, 10.096, 2.41]], "Si": [[0.94, 9.491, 5.361], [4.159, 0.13, 2.864], [9.426, 4.597, 8.527], [9.169, 0.392, 9.292], [6.115, 0.903, 5.09], [7.884, 2.417, 3.068], [3.559, 1.451, 9.349], [11.47, 1.737, 6.025], [2.068, 6.73, 5.428], [1.027, 4.214, 1.538], [8.898, 7.272, 4.027], [7.44, 10.643, 7.23], [4.905, 10.191, 9.006], [0.262, 11.113, 0.856], [9.184, 3.375, 5.562], [9.411, 8.853, 5.724], [7.972, 2.248, 0.151], [0.686, 0.455, 9.49], [0.898, 8.786, 9.545], [9.748, 9.272, 10.855], [2.73, 8.576, 7.42], [3.359, 4.379, 1.45], [4.333, 6.107, 3.709], [6.957, 4.847, 4.12], [1.089, 0.503, 3.464], [10.159, 4.216, 11.369], [11.424, 4.704, 6.529], [4.543, 8.467, 2.148], [10.939, 6.494, 1.744], [1.75, 8.503, 0.833], [4.892, 1.983, 0.446]]}}, "run_times": ["melt and quench on the learned potential PET-MAD-S 1.6 (with VASP's single points, to correct its pressure), 6 runs (99 to 101 atoms): 3,433 to 7,844 s each on 4 vCPUs (AMD EPYC, Intel Xeon).", "r²SCAN+rVV10 relaxation in VASP, 6 runs (99 to 101 atoms): 380 to 990 s each on 16 vCPUs (AMD EPYC).", "r²SCAN response to a field in VASP, 4 runs (99 to 101 atoms): 1,263 to 1,855 s each on 16 vCPUs (AMD EPYC).", "r²SCAN+rVV10 force constants in VASP, 4 runs (99 to 101 atoms): 427 to 1,060 s each on 16 vCPUs (AMD EPYC).", "r²SCAN+rVV10 elastic constants in VASP, 6 runs (99 to 101 atoms): 826 to 1,440 s each on 16 vCPUs (AMD EPYC, Intel Xeon).", "HSE06 levels in VASP, 4 runs (99 to 101 atoms): 199 to 246 s each on 16 vCPUs (AMD EPYC).", "r²SCAN optical spectrum in VASP, 4 runs (99 to 101 atoms): 465 to 802 s each on 16 vCPUs (AMD EPYC).", "r²SCAN response to a field in VASP (again, by damped steps, as the Born charges had missed their sum rule) (101 atoms): 4,100 s on 16 vCPUs (AMD EPYC)."]}